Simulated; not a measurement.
{"title": "Selective deposition: a molecule's loss from a full layer of SiMe₃(NMe₂) [(dimethylamino)trimethylsilane] on amorphous Al₂O₃ with 7.2 OH per nm², by heat", "notation": "A star marks what is bound to the surface. Where an atom or a bond is called the face's, it may be the layer's.", "scope": "Only a few sorts of loss were searched, and “the by-product” is whatever leaves the layer. The molecule's going back as it came isn't among them. A step that takes a proton of the face's was tried only for a molecule with one nearby. No other isomer of what leaves was searched.", "series": [{"series": "Selective deposition: a molecule's loss from a layer of SiMe₃(NMe₂) [(dimethylamino)trimethylsilane] on each surface, by heat", "what_changes": "the surface"}, {"series": "Selective deposition: a molecule's loss from a layer of each inhibitor on amorphous Al₂O₃ with 7.2 OH per nm², by heat", "what_changes": "the inhibitor"}], "method": {"slab": "The slab was cut from a glass that the learned potential PET-MAD-S 1.6 quenched from the melt, and that r²SCAN+rVV10 relaxed to zero stress. Its lower part is held, and carries three split water molecules. That potential placed the water, and annealed the slab, and r²SCAN+rVV10 then chose among several forms. It carries a layer of SiC₃H₉ from SiMe₃(NMe₂), held by Si–O bonds, in place of some of the face's H (SiMe₃(NMe₂) + H* → SiC₃H₉* + C₂H₇N), with 3 in the cell, or 2.7 per nm². Learned potentials proposed that packing, and it's full by our own criterion. For each sort of loss up to three molecules were tried, from the half that the potential finds better held (or the nearest pairs, for a disulfide), and the easiest is given. A weaker one may go sooner, and the last ones later. For this record DFT relaxed all but the 52 held atoms of the slab's 147 (Al₃₆Si₃C₉H₃₈O₆₁), in a periodic cell of 10.36 by 10.70 Å at 90° (1.11 nm²) that is 30 Å high.", "dft": "Plane-wave PAW DFT, with a cutoff of 540 eV (around which the plane waves fade out), the Γ point alone, Gaussian smearing of 0.01 eV and a dipole correction. Each gas is one molecule in a box, at the same cutoff. Structures were converged on r²SCAN+rVV10's own forces, to 0.03 eV/Å unless a doubt says otherwise, by our optimiser, in which a learned potential only chooses the next point. Each energy is then a single point with a search for lower electronic states, magnetic ones included. The values in HSE06-D3(BJ), optB88-vdW, rev-vdW-DF2 and ωB97M-V are such single points on r²SCAN+rVV10's structures, and not those methods' own minima or saddles.", "search_for_reactions": "The sorts of reaction were chosen by rule, from the molecule's groups and the face's sites. Each was searched with the potential PET-MAD (PET-MAD-S 1.6, learned from r²SCAN without spin), with D3(BJ) added, from many conformers at a few sites of each kind, by climbing from half-made bonds and by driving them. DFT followed the likeliest paths of the likeliest sorts, going by their tops and by how firmly their products are held. A product is its own path's, and a lower one may lie at another site. A saddle has a negative curvature in DFT, and was followed down on both sides. No barrier was searched for between the layer and a path's own start. A lower path, or another reaction altogether, may exist.", "warnings": "The optimiser's points go through the program's interface for dynamics, which can warn of a trajectory's energy whenever the search jumps to an unrelated structure. A real change of electronic state at a given structure shows against its single point, and is then listed as a doubt.", "states": "All of these are r²SCAN+rVV10's, unless a key names another method. An atom's number is its place in the cell, and a bonded neighbour is any atom within about 1.3 times the sum of the covalent radii, which at a saddle can be a mere contact. Energies count from the surface before the step, with any arriving gas far away. An imaginary wavenumber is from DFT's curvature along a direction that the optimiser's model gave, so its size is a lower limit. A slab's gap and edges are those of the whole thin slab at its k-points, surface states and underside included, so they aren't the material's own. Where a molecule has no bound empty level, its LUMO is a state of its box. The dipole is the whole cell's, and is positive where its positive end is on top. Lists of vibrations hold the other atoms still, and so can give a smaller imaginary one. Positions are those of the molecule and the atoms that hold it, with the vacuum along +z."}, "known_errors": ["This method's transition states missed our check against measurements: r²SCAN+rVV10 put 18 of 19, mostly of small molecules on silicon and metals, lower against the gas than experiments do, and was off by 0.38 eV on average (76% of their mean size, or 3.7 decades in a rate at 250 °C), and rev-vdW-DF2 by 0.30 eV (59%). A second check judged r²SCAN+rVV10's mean errors by pass marks that we fixed beforehand. Its measurements are mostly of small molecules, and its desorptions mostly of weakly bound ones, near 200 K. The 55 free-energy barriers to desorption from metals were 22% off, mostly too high, which passes, but is no better than guessing one value for all (rev-vdW-DF2 was 30% off, mostly too low, and misses). Without Au and Ag r²SCAN+rVV10's error is 32%, which would miss. The 31 on bare oxides and graphite were 18% off, which passes (rev-vdW-DF2 was 29% off, and misses). The 20 prefactors of desorption were 1.5 decades off, mostly too high, which only just passes, but is no better than guessing one value for all. The 16 free-energy barriers to a first reaction on metals were 26% off, mostly too low, which misses (rev-vdW-DF2 was 26% off, mostly too low, and misses). The 14 free-energy barriers to a layer's decomposition on metals were 51% off, mostly too high, which misses, and is no better than guessing one value for all (rev-vdW-DF2 was 50% off, and misses). The worst was four times too high, in a perfect layer that left its fragments no free site, and 3 more layers gave no value. The 10 chances that a precursor reacts at a collision were 4.2 decades off, too high in 8, which misses, and is no better than guessing one value for all (rev-vdW-DF2 was 4.0 decades off, too high in 8, and misses). About half of those references are our estimates from the dose that saturates a face, whereas the calculation is for its best site. The 12 chances that H₂ or CH₄ reacts at a collision with a metal were 1.6 decades off, too high in 12, which passes (rev-vdW-DF2 was 1.0 decades off, too high in 10, and passes). The 43 full layers' densities were 27% off, which misses. On metals the outcome was right for 42 of 43 molecules that react on heating, and 18 of 27 that leave whole, which misses. Another 5 of its slowest cases hadn't ended. No rate was checked for a precursor of Mo, Ru or Hf, on a native oxide, or for any precursor on a layer.", "Outside the rates, energies are electronic ones, extrapolated to no smearing, with no zero-point, thermal or entropy terms and no spin–orbit coupling. They hold for this slab and coverage, and the slab's size wasn't varied for this case.", "The layer is one small, perfect patch, and its neighbours' rearranging adds noise to every energy. A molecule beside a gap, a step or an earlier loss may go much sooner. One that has made further bonds to the face or to its neighbours, which this layer leaves out, may go much later.", "These are calculated steps on ideal slabs, and no forecast of whether or where a film grows, even where the methods agree. A rule that we built on such steps called 22 of 50 published cases of selective deposition rightly (44%), where always saying “no selectivity” gets 25.", "The Al₂O₃ slab isn't in its lowest form. The values here count from the slab as it was prepared, unless they say otherwise."], "doubts": ["This is one patch of 1.1 nm² of one glass, whose sites differ from each other and from other patches'."], "reactions": [{"sort": "leaving with a proton of the face's", "equation": "C₃H₉OSi* + H* → C₃H₁₀OSi", "reacting_bonds": {"where_the_path's_search_began": "with the proton of an OH bonded to two Al, for the second molecule that was tried", "bonds_to_form": ["H106–O105"], "bonds_to_break": ["O69–H106"], "bonds_free_to_break_or_stay": ["O105–Al75"]}, "outcome": "One saddle was found on the path.", "values": [{"quantity": "energy of the highest saddle, from the surface before it", "eV": {"r²SCAN+rVV10": 0.56, "HSE06-D3(BJ)": 0.61, "optB88-vdW": 0.5, "rev-vdW-DF2": 0.49, "ωB97M-V": 0.6}, "agreement": "The slab's 5 methods with dispersion agree on the sign, and span 0.12 eV, or 21% of r²SCAN+rVV10's value."}, {"quantity": "reaction energy with all the products on the surface, from the surface before it", "eV": {"r²SCAN+rVV10": 0.43, "HSE06-D3(BJ)": 0.45, "optB88-vdW": 0.38, "rev-vdW-DF2": 0.39, "ωB97M-V": 0.38}, "agreement": "The slab's 5 methods with dispersion agree on the sign, and span 0.07 eV, or 16% of r²SCAN+rVV10's value."}, {"quantity": "reaction energy with the by-product in the gas, from the surface before it", "eV": {"r²SCAN+rVV10": 1.61, "HSE06-D3(BJ)": 1.65, "optB88-vdW": 1.82, "rev-vdW-DF2": 1.56, "ωB97M-V": 1.65}, "agreement": "The slab's 5 methods with dispersion agree on the sign, and span 0.26 eV, or 16% of r²SCAN+rVV10's value."}, {"quantity": "desorption energy of the by-product, which includes the surface's relaxation afterwards, with no barrier searched for", "eV": {"r²SCAN+rVV10": 1.17, "HSE06-D3(BJ)": 1.2, "optB88-vdW": 1.43, "rev-vdW-DF2": 1.17, "ωB97M-V": 1.27}, "agreement": "The slab's 5 methods with dispersion agree on the sign, and span 0.26 eV, or 22% of r²SCAN+rVV10's value."}], "states": [{"state": "the path's start", "is": "a minimum", "energy_eV": 0.0, "lengths_Å": {"H106–O105": 3.1, "O69–H106": 1.03, "O105–Al75": 1.72}}, {"state": "the saddle", "is": "a saddle", "energy_eV": 0.56, "lengths_Å": {"H106–O105": 1.22, "O69–H106": 1.29, "O105–Al75": 1.88}, "angles_deg": {"O69–H106–O105": 174, "Al75–O105–H106": 111}, "imaginary_wavenumber_per_cm": 906, "bonded_neighbours_Å": {"O69": "Al68 1.77, Al80 1.77", "Al75": "O90 1.79, O79 1.85, O77 1.87, O105 1.88, O100 1.93", "O105": "H106 1.22, Si109 1.68, Al75 1.88", "H106": "O105 1.22"}, "bader_charges_e": {"O69": -1.61, "Al75": 2.59, "O105": -1.6, "H106": 0.64}, "gap_eV": {"r²SCAN+rVV10": 4.53, "HSE06-D3(BJ)": 5.47}, "dipole_e_Å": -0.01}, {"state": "the path's end", "is": "a minimum", "energy_eV": 0.43, "lengths_Å": {"H106–O105": 1.0, "O69–H106": 1.92, "O105–Al75": 1.93}, "bonded_neighbours_Å": {"O69": "Al80 1.73, Al68 1.73", "Al75": "O90 1.78, O79 1.84, O77 1.85, O100 1.90, O105 1.93", "O105": "H106 1.00, Si109 1.71, Al75 1.93", "H106": "O105 1.00"}, "bader_charges_e": {"O69": -1.68, "Al75": 2.59, "O105": -1.54, "H106": 0.65}, "gap_eV": {"r²SCAN+rVV10": 4.62, "HSE06-D3(BJ)": 5.58}, "dipole_e_Å": 0.14}, {"state": "the surface after the step", "is": "a minimum", "bonded_neighbours_Å": {"O69": "Al80 1.69, Al68 1.70", "Al75": "O90 1.77, O77 1.83, O79 1.87, O100 1.88, O67 1.89"}, "bader_charges_e": {"O69": -1.69, "Al75": 2.58}, "gap_eV": {"r²SCAN+rVV10": 4.39, "HSE06-D3(BJ)": 5.31}, "band_edges_from_the_vacuum_eV": {"r²SCAN+rVV10": {"highest_filled": -6.51, "lowest_empty": -2.12}, "HSE06-D3(BJ)": {"highest_filled": -7.21, "lowest_empty": -1.91}}, "dipole_e_Å": -0.25, "other_bonds_since_the_reactants": "O67–Al75 formed"}, {"state": "the leaving gas", "is": "a molecule of SiC₃H₁₀O", "lengths_Å": {"H106–O105": 0.96}, "bonded_neighbours_Å": {"O105": "H106 0.96, Si109 1.66", "H106": "O105 0.96"}, "bader_charges_e": {"O105": -1.43, "H106": 0.58}, "homo_lumo_gap_eV": {"r²SCAN+rVV10": 6.58, "HSE06-D3(BJ)": 6.97}}], "vibrations_at_its_top": {"method": "r²SCAN+rVV10, harmonic, with imaginary wavenumbers written as negative", "moving_atoms": "C3H10O2Si", "zero_point_energy_less_the_reactants_eV": -0.1, "wavenumbers_per_cm": [3124, 3118, 3107, 3099, 3090, 3087, 3020, 3015, 3013, 1467, 1465, 1454, 1449, 1446, 1443, 1439, 1337, 1271, 1265, 1260, 911, 862, 859, 811, 778, 756, 704, 691, 676, 668, 643, 627, 444, 349, 328, 293, 284, 239, 218, 185, 172, 166, 151, 140, 91, 79, 50, -857]}, "positions_Å": {"the saddle": "Al68 3.45 2.60 13.96; O69 2.61 3.72 15.04; Al75 -0.85 2.61 15.61; O77 -0.71 0.84 15.03; O79 0.12 2.91 14.07; Al80 2.30 5.33 14.35; O90 -1.63 4.20 15.35; O100 -2.32 1.72 16.50; O105 0.74 2.98 16.54; H106 1.62 3.31 15.77; Si109 1.02 3.70 18.03; C110 1.45 5.48 17.75; H111 2.42 5.60 17.27; H112 0.69 5.95 17.13; H113 1.50 6.02 18.70; C114 -0.57 3.56 19.00; H115 -0.45 3.99 20.00; H116 -0.89 2.52 19.13; H117 -1.37 4.11 18.50; C118 2.45 2.85 18.86; H119 2.27 1.80 19.07; H120 2.70 3.35 19.80; H121 3.34 2.92 18.22", "the surface after the step": "O67 -2.78 2.83 13.41; Al68 3.44 2.65 13.85; O69 2.92 3.89 14.89; Al75 -1.68 2.54 14.93; O77 -1.06 0.82 14.78; O79 0.00 2.90 14.19; Al80 2.36 5.40 14.38; O90 -1.69 4.26 15.32; O100 -2.83 1.66 16.13"}}], "rates": {"about": "Rates are by transition-state theory, from each named method's energies on r²SCAN+rVV10's structures, with a value for each temperature. The spread is the range of the methods' logarithms. rev-vdW-DF2 and optB88-vdW are close kin, so their agreement shows little. Gases are ideal, with their translation, rigid rotation, symmetry number and spin. Calculated vibrations are r²SCAN+rVV10's harmonic ones, of the whole molecule and of the surface's light atoms that it engages. A small imaginary one counts as real, and any under 50 cm⁻¹ is raised to that. Every site is taken to cover 0.2 nm², to match the calculated one, to ignore its neighbours and to trap each molecule that strikes it while it's empty. Desorption follows from that by detailed balance. “At once” marks a constant over kT/h, about 10¹³ s⁻¹, where this theory fails and no spread is given. A reaction's rate is how fast an unreacted site is converted for good, if that were its only reaction. A layer's group that leaves as a molecule counts as lost only once it's in the gas. Tunnelling, other conformers and a weakly bound molecule's free gliding are left out, so the spread isn't the whole error. These are single steps on an ideal face, and not rates of growth.", "celsius": [150, 250, 350, 450], "reactions": [{"equation": "C₃H₉OSi* + H* → C₃H₁₀OSi", "vibrations": "calculated", "over_its_transition_state": {"log10_prefactor_per_second_at_250_C": 12.9, "arrhenius_activation_energy_eV_at_250_C": {"r²SCAN+rVV10": 0.48, "rev-vdW-DF2": 0.41, "optB88-vdW": 0.42, "HSE06-D3(BJ)": 0.53, "ωB97M-V": 0.52}, "log10_rate_constant_per_second": {"r²SCAN+rVV10": [7.2, 8.3, 9.0, 9.5], "rev-vdW-DF2": [8.0, 8.9, 9.6, 10.0], "optB88-vdW": [7.9, 8.8, 9.5, 10.0], "HSE06-D3(BJ)": [6.6, 7.8, 8.6, 9.2], "ωB97M-V": [6.7, 7.9, 8.7, 9.3], "spread": [1.4, 1.1, 1.0, 0.8]}}, "log10_reverse_rate_constant_per_second": {"r²SCAN+rVV10": [12.8, 12.8, 12.8, 12.9], "rev-vdW-DF2": ["at once", "at once", 13.1, 13.1], "optB88-vdW": [12.9, 12.9, 12.9, 12.9], "HSE06-D3(BJ)": [12.4, 12.5, 12.6, 12.7], "ωB97M-V": [11.7, 12.0, 12.1, 12.2], "spread": [null, null, 1.0, 0.9]}, "desorption_of_its_by_product": {"log10_prefactor_per_second_at_250_C": 19.1, "arrhenius_activation_energy_eV_at_250_C": {"r²SCAN+rVV10": 1.06, "rev-vdW-DF2": 1.06, "optB88-vdW": 1.32, "HSE06-D3(BJ)": 1.09, "ωB97M-V": 1.16}, "log10_rate_constant_per_second": {"r²SCAN+rVV10": [6.4, 8.9, 10.5, 11.7], "rev-vdW-DF2": [6.5, 8.9, 10.5, 11.7], "optB88-vdW": [3.3, 6.4, 8.4, 9.8], "HSE06-D3(BJ)": [6.1, 8.6, 10.3, 11.5], "ωB97M-V": [5.3, 7.9, 9.7, 11.0], "spread": [3.2, 2.5, 2.1, 1.9]}}, "log10_rate_per_site_per_second": {"r²SCAN+rVV10": [0.8, 4.3, 6.6, 8.3], "rev-vdW-DF2": [1.3, 4.7, 7.0, 8.6], "optB88-vdW": [-1.7, 2.3, 5.0, 6.9], "HSE06-D3(BJ)": [0.3, 3.9, 6.3, 8.0], "ωB97M-V": [0.2, 3.8, 6.3, 8.0], "spread": [3.0, 2.4, 2.0, 1.7]}}]}, "run_times": ["r²SCAN+rVV10 relaxation, with the learned potential PET-MAD choosing the steps, 2 runs (132 to 147 atoms): 71 to 135 s each on 16 vCPUs (AMD EPYC, Intel Xeon).", "r²SCAN+rVV10 single point, with a search for lower electronic states, 6 runs (132 to 147 atoms): 44 to 63 s each on 16 vCPUs (AMD EPYC, Intel Xeon).", "search for the step's paths with the learned potential PET-MAD and D3(BJ) (147 atoms): 3,448 s on 32 vCPUs (AMD EPYC).", "r²SCAN+rVV10 search for saddles and their ends in the DFT code, with the learned potential PET-MAD choosing the steps (147 atoms): 296 s on 16 vCPUs (AMD EPYC).", "r²SCAN+rVV10 relaxation of a molecule in the DFT code, with the learned potential PET-MAD choosing the steps (15 atoms): 57 s on 8 vCPUs (AMD EPYC).", "r²SCAN+rVV10 single point of a molecule in the DFT code, with a search for lower electronic states (15 atoms): 38 s on 8 vCPUs (AMD EPYC).", "rev-vdW-DF2 single point of a molecule in the DFT code, with a search for lower electronic states (15 atoms): 27 s on 8 vCPUs (AMD EPYC).", "optB88-vdW single point of a molecule in the DFT code, with a search for lower electronic states (15 atoms): 30 s on 8 vCPUs (AMD EPYC).", "HSE06-D3(BJ) single point of a molecule in the DFT code, with a search for lower electronic states (15 atoms): 36 s on 8 vCPUs (AMD EPYC).", "ωB97M-V single point of a molecule in the DFT code, with a search for lower electronic states (15 atoms): 96 s on 8 vCPUs (AMD EPYC).", "rev-vdW-DF2 single point, with a search for lower electronic states (147 atoms): 46 s on 16 vCPUs (AMD EPYC).", "optB88-vdW single point, with a search for lower electronic states (147 atoms): 44 s on 16 vCPUs (AMD EPYC).", "HSE06-D3(BJ) single point, with a search for lower electronic states (147 atoms): 17 s on one H200.", "ωB97M-V single point, with a search for lower electronic states (147 atoms): 21 s on one H200.", "rev-vdW-DF2 single points on 3 structures in the DFT code, with a search for lower electronic states (147 atoms): 121 s on 16 vCPUs (AMD EPYC).", "optB88-vdW single points on 3 structures in the DFT code, with a search for lower electronic states (147 atoms): 145 s on 16 vCPUs (AMD EPYC).", "HSE06-D3(BJ) single points on 3 structures in the DFT code, with a search for lower electronic states (147 atoms): 51 s on one H200.", "ωB97M-V single points on 3 structures in the DFT code, with a search for lower electronic states (147 atoms): 69 s on one H200.", "r²SCAN+rVV10 force constants by finite differences in the DFT code, 9 runs (132 to 147 atoms): 65 to 1,431 s each on 16 vCPUs (AMD EPYC, Intel Xeon).", "r²SCAN+rVV10 force constants by finite differences in the DFT code (15 atoms): 480 s on 8 vCPUs (AMD EPYC)."]}